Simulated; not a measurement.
{"formula": "CdZn3O4", "space_group": "Pmn2_1", "property": "effective masses", "method": {"name": "r²SCAN without spin–orbit coupling or phonons, as the bare bands' conductivity masses, averaged over each edge's carriers at 300 K", "program": "The DFT code and BoltzTraP2 26.3.1"}, "notes": ["A carrier's mass is the harmonic mean over directions.", "The distance to the next band is the least at one k-point, among the states within 0.1 eV of the edge.", "The remaining notes are on the crystal's structure and ground state.", "The gap of an oxide of Zn, Cd, In or tetravalent Sn in r²SCAN is often half the real one."], "caution": "Some of these results are doubtful; see the notes after them.", "values": {"electron_mass_mₑ": 0.17, "electron_masses_by_direction_mₑ": {"along a": 0.16, "along b": 0.17, "along c": 0.17}, "electron_density_of_states_mass_mₑ": 0.16, "effective_density_of_conduction_states_at_300_K_per_cm3": 1.6e+18, "conduction_bottom_at": "Γ", "distance_to_the_next_conduction_band_eV": 4.0, "hole_mass_mₑ": 1.8, "hole_masses_by_direction_mₑ": {"along a": 1.6, "along b": 1.6, "along c": 2.6}, "hole_density_of_states_mass_mₑ": 2.6, "effective_density_of_valence_states_at_300_K_per_cm3": 1e+20, "valence_top_at": "Γ", "distance_to_the_next_valence_band_eV": 0.0}, "structure": {"cell": {"a": 6.656, "b": 5.757, "c": 5.339}, "sites": [["Cd", "2a", 0, 0.1636, 0], ["Zn", "2a", 0, 0.8225, 0.4986], ["Zn", "4b", 0.2485, 0.3361, 0.5005], ["O", "2a", 0, 0.1584, 0.5831], ["O", "2a", 0, 0.8025, 0.1291], ["O", "4b", 0.2325, 0.6544, 0.632]], "relaxed_in": "r²SCAN", "starting_structure": "a calculated one from the Alexandria database"}, "ground_state": {"method": "r²SCAN", "program": "dft", "energy_above_hull_meV_per_atom": 25, "magnetic_order": "none"}, "notes_on_the_results": {"notes": ["The gap of these bands, 0.79 eV, is well under HSE06's with spin–orbit coupling, 1.97, so a light band's mass is probably too light.", "The remaining notes are on the crystal's structure and ground state.", "Learned potentials relaxed some other structures of this formula and put them higher, and DFT didn't calculate them, so one may still be lower."], "on_the_method": {"known_error": "These bands' gap is far from HSE06's, which our tests don't cover, and a light band's mass can then be off by a factor of two or more."}}, "run_times": {"this_property": ["r²SCAN single point with band energies, 6 runs (16 atoms, 120 k-points): from 10 s (bands at 89 k-points) to 46 s (bands at 320 k-points) on 16 vCPUs, summing to 2.3 min.", "r²SCAN single point with band energies (16 atoms, 120 k-points, bands at 1 k-point): 34 s on 4 vCPUs (AMD EPYC).", "BoltzTraP2, band interpolation and Boltzmann transport (16 atoms, 5 bands, 372 irreducible k-points): 20 s on 4 vCPUs (AMD EPYC).", "Together these used 40 vCPU-minutes."]}}